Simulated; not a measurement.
{"material": "amorphous Ge₀.₇Si₀.₃O₂ on monolayer WS₂", "family": "amorphous insulators on monolayer channels", "design": {"channel": "WS2", "host": "Ge", "guest": "Si", "share": 0.3, "nitrogen": 0}, "what": "one cell of amorphous Ge₀.₇Si₀.₃O₂", "formula": "Ge26O74Si11", "method": "Quenched from the melt with the learned potential PET-MAD, which also gave the vibrations, and relaxed with its cell in r²SCAN (our DFT code). The gap with vibrations is from one snapshot, so its difference from the gap at rest is noisy. A gap is at Γ. It passes over one filled level for every 20 anions, and up to as many empty ones that are spread over fewer than ten atoms. The optical permittivity is from r²SCAN in VASP.", "check_against_measurements": {"summary": "This method failed its check, against 20 barriers for holes by photoemission on MoS₂ and WS₂ of one or more layers. A change of insulator was 1.31 eV off (root mean square), where 0.5 was allowed and predicting no change gives 1.28. The values were 1.0 eV off, and the worst, one each of TiO₂ and ZnO, 2.5 eV. Three changes of channel on silica were 0.95 eV off, against 0.57. Six conduction edges by internal photoemission were from 0.4 eV too low to 1.4 eV too high. These figures are from before hydrogen was tethered to the anions in the melt. The channel's gap, which the barrier for electrons subtracts, is unchecked, as are the density, the permittivity and the bonds.", "properties": {}}, "caveats": ["By our own rule, a cell is partly crystallised if its cations' strongest Bragg peak is over half a perfect crystal's. Glassy ones have 0.15 to 0.4 of it, and some lie between.", "The hybrid's gaps of these glasses can miss those of real films by about 2 eV either way. Silica's is 9.9 eV against a measured 8.9 (Afanas'ev and Stesmans, 2000)."], "quench_ps": 14.1, "partly_crystallised": false, "density_g_cm3": 3.097, "optical_permittivity_zz": 2.369, "gap_ev": {"r2scan": 4.019, "hse06": 5.221, "dielectric_dependent_pbe0": 7.829, "dielectric_dependent_pbe0_with_vibrations": 7.391}, "cations": {"Ge": {"anions_around": 4.077, "median_bond_angstrom": 1.751}, "Si": {"anions_around": 4.0, "median_bond_angstrom": 1.631}}, "largest_force_left_ev_angstrom": 0.055, "structure_from_learned_potential": {"lattice_angstrom": [[12.195, 0.0, 0.0], [0.0, 12.195, 0.0], [0.0, 0.0, 12.195]], "sites_fractional": [["O", 0.4997, 0.0461, 0.6876], ["O", 0.5897, 0.4166, 0.5216], ["O", 0.9768, 0.9197, 0.2607], ["O", 0.3469, 0.5187, 0.4752], ["Ge", 0.7389, 0.6653, 0.3143], ["Ge", 0.0488, 0.9904, 0.5112], ["Ge", 0.2494, 0.6461, 0.7807], ["Ge", 0.693, 0.9497, 0.9903], ["O", 0.5555, 0.417, 0.2614], ["O", 0.6674, 0.6025, 0.4154], ["O", 0.0849, 0.4633, 0.5736], ["Ge", 0.58, 0.7613, 0.5926], ["O", 0.3043, 0.6859, 0.6536], ["O", 0.9375, 0.6857, 0.9387], ["O", 0.6314, 0.8504, 0.4929], ["Si", 0.6866, 0.2028, 0.6674], ["Ge", 0.5427, 0.0627, 0.8213], ["O", 0.7434, 0.5352, 0.797], ["O", 0.3824, 0.9331, 0.5252], ["Ge", 0.2469, 0.696, 0.1775], ["O", 0.5566, 0.9992, 0.3188], ["Ge", 0.9139, 0.135, 0.6704], ["O", 0.221, 0.1305, 0.853], ["Ge", 0.6993, 0.4011, 0.8122], ["O", 0.316, 0.9356, 0.7721], ["O", 0.3245, 0.9105, 0.3152], ["Ge", 0.6482, 0.9028, 0.3628], ["O", 0.9561, 0.8836, 0.4886], ["O", 0.4474, 0.561, 0.0909], ["O", 0.8456, 0.2056, 0.3572], ["O", 0.2087, 0.3078, 0.4917], ["O", 0.898, 0.1589, 0.8115], ["O", 0.794, 0.5267, 0.5874], ["Ge", 0.7027, 0.7457, 0.1221], ["O", 0.4493, 0.5129, 0.6985], ["O", 0.611, 0.9521, 0.8726], ["O", 0.4279, 0.2799, 0.4648], ["O", 0.6881, 0.7024, 0.6639], ["O", 0.3585, 0.4551, 0.9299], ["Ge", 0.9088, 0.8138, 0.9989], ["Si", 0.586, 0.3042, 0.1854], ["Si", 0.5558, 0.2915, 0.4882], ["O", 0.5545, 0.1771, 0.1974], ["O", 0.5001, 0.6628, 0.5288], ["O", 0.2998, 0.1018, 0.4076], ["O", 0.1195, 0.7053, 0.7969], ["O", 0.7754, 0.1135, 0.627], ["O", 0.4246, 0.0213, 0.1457], ["Si", 0.7784, 0.6105, 0.6903], ["O", 0.7176, 0.6128, 0.1805], ["Si", 0.1213, 0.4012, 0.4602], ["Ge", 0.2507, 0.223, 0.7494], ["O", 0.2304, 0.5038, 0.7547], ["O", 0.0193, 0.3434, 0.3977], ["O", 0.0074, 0.4966, 0.7976], ["O", 0.4999, 0.8245, 0.6906], ["O", 0.4366, 0.1004, 0.9058], ["Si", 0.2949, 0.9687, 0.4282], ["Ge", 0.1089, 0.4388, 0.7129], ["O", 0.7856, 0.4098, 0.3876], ["Si", 0.2935, 0.5262, 0.3523], ["Ge", 0.3941, 0.5904, 0.5899], ["Ge", 0.3084, 0.2084, 0.4994], ["O", 0.3513, 0.4522, 0.2558], ["O", 0.8191, 0.9016, 0.932], ["O", 0.0266, 0.8858, 0.0315], ["Si", 0.5443, 0.0458, 0.192], ["O", 0.1771, 0.9373, 0.4869], ["O", 0.4978, 0.3507, 0.0929], ["O", 0.6379, 0.2511, 0.3922], ["Ge", 0.3109, 0.0229, 0.8915], ["Ge", 0.8957, 0.8639, 0.361], ["O", 0.6402, 0.9825, 0.1239], ["O", 0.6524, 0.1636, 0.7962], ["Ge", 0.4105, 0.9343, 0.6644], ["O", 0.3384, 0.6603, 0.8944], ["O", 0.7202, 0.3031, 0.2023], ["O", 0.5622, 0.3912, 0.8466], ["Ge", 0.96, 0.2227, 0.4411], ["Ge", 0.0765, 0.883, 0.1662], ["O", 0.5822, 0.2128, 0.5918], ["Ge", 0.3118, 0.9352, 0.1594], ["Ge", 0.9917, 0.6404, 0.8142], ["Ge", 0.7803, 0.1836, 0.8907], ["O", 0.7367, 0.3234, 0.6937], ["O", 0.8409, 0.786, 0.1245], ["O", 0.893, 0.6729, 0.7155], ["O", 0.1687, 0.4848, 0.3699], ["Ge", 0.7092, 0.4836, 0.4827], ["O", 0.3382, 0.7943, 0.1318], ["O", 0.0112, 0.033, 0.6461], ["Si", 0.3481, 0.5709, 0.9966], ["O", 0.9438, 0.2459, 0.5836], ["O", 0.2915, 0.6496, 0.3057], ["O", 0.7673, 0.3245, 0.9155], ["O", 0.0368, 0.1042, 0.4241], ["Ge", 0.4267, 0.4212, 0.8077], ["O", 0.1141, 0.7467, 0.1949], ["O", 0.2826, 0.1494, 0.6286], ["O", 0.1292, 0.3001, 0.7395], ["O", 0.6374, 0.801, 0.0146], ["Si", 0.4574, 0.4543, 0.1738], ["O", 0.2777, 0.9499, 0.0037], ["O", 0.3717, 0.2995, 0.7596], ["Si", 0.7503, 0.2931, 0.332], ["O", 0.862, 0.722, 0.3583], ["O", 0.7811, 0.9505, 0.3554], ["O", 0.6542, 0.7838, 0.2693], ["O", 0.7445, 0.0978, 0.9928], ["O", 0.1757, 0.9816, 0.1839], ["O", 0.2414, 0.5924, 0.0746]]}, "structure_after_r2scan": {"lattice_angstrom": [[12.458, 0.258, 0.256], [0.258, 12.42, -0.236], [0.256, -0.236, 11.733]], "sites_fractional": [["O", 0.5126, 0.0373, 0.6829], ["O", 0.5843, 0.4183, 0.5104], ["O", 0.963, 0.928, 0.2517], ["O", 0.3487, 0.5129, 0.4755], ["Ge", 0.7441, 0.671, 0.3098], ["Ge", 0.05, 0.9914, 0.5041], ["Ge", 0.2385, 0.6425, 0.7798], ["Ge", 0.7041, 0.9616, 0.9929], ["O", 0.5513, 0.4109, 0.2537], ["O", 0.6716, 0.6025, 0.4064], ["O", 0.0755, 0.4471, 0.5756], ["Ge", 0.5771, 0.7522, 0.5979], ["O", 0.3016, 0.6864, 0.655], ["O", 0.9217, 0.6979, 0.9327], ["O", 0.6262, 0.8433, 0.5013], ["Si", 0.6789, 0.2101, 0.6652], ["Ge", 0.5549, 0.0605, 0.8197], ["O", 0.7402, 0.5351, 0.8007], ["O", 0.3861, 0.9288, 0.5269], ["Ge", 0.243, 0.6995, 0.1924], ["O", 0.5574, 0.0032, 0.3359], ["Ge", 0.9013, 0.1412, 0.6615], ["O", 0.241, 0.1512, 0.8727], ["Ge", 0.6904, 0.4083, 0.8161], ["O", 0.3199, 0.9537, 0.7769], ["O", 0.327, 0.8992, 0.3176], ["Ge", 0.6484, 0.9054, 0.3743], ["O", 0.9731, 0.879, 0.4782], ["O", 0.4416, 0.5504, 0.0839], ["O", 0.8559, 0.2062, 0.3345], ["O", 0.2152, 0.3013, 0.4859], ["O", 0.8832, 0.1687, 0.8087], ["O", 0.7832, 0.5154, 0.5793], ["Ge", 0.714, 0.7556, 0.1163], ["O", 0.4472, 0.5152, 0.6992], ["O", 0.6389, 0.9594, 0.8624], ["O", 0.4331, 0.2756, 0.454], ["O", 0.6852, 0.6961, 0.6664], ["O", 0.3413, 0.451, 0.9289], ["Ge", 0.918, 0.8246, 0.005], ["Si", 0.5793, 0.2926, 0.1794], ["Si", 0.5557, 0.2925, 0.4837], ["O", 0.5387, 0.1744, 0.2074], ["O", 0.5018, 0.6563, 0.5292], ["O", 0.3135, 0.0948, 0.404], ["O", 0.1077, 0.701, 0.7915], ["O", 0.7684, 0.121, 0.6156], ["O", 0.4318, 0.0046, 0.1559], ["Si", 0.774, 0.6019, 0.6871], ["O", 0.7296, 0.6231, 0.1673], ["Si", 0.1238, 0.3896, 0.4558], ["Ge", 0.262, 0.2299, 0.7559], ["O", 0.2279, 0.5038, 0.7413], ["O", 0.0319, 0.3308, 0.385], ["O", 0.0096, 0.4979, 0.8094], ["O", 0.4929, 0.8194, 0.7004], ["O", 0.4509, 0.0965, 0.9162], ["Si", 0.3001, 0.9675, 0.4334], ["Ge", 0.1101, 0.4355, 0.717], ["O", 0.7793, 0.4028, 0.3673], ["Si", 0.2914, 0.5208, 0.3535], ["Ge", 0.3947, 0.5898, 0.5889], ["Ge", 0.3187, 0.2062, 0.495], ["O", 0.3492, 0.4457, 0.2494], ["O", 0.8402, 0.9279, 0.9497], ["O", 0.0452, 0.8678, 0.0312], ["Si", 0.5416, 0.0436, 0.2043], ["O", 0.1833, 0.9501, 0.4982], ["O", 0.4969, 0.337, 0.0821], ["O", 0.6478, 0.2444, 0.3918], ["Ge", 0.3228, 0.0372, 0.9031], ["Ge", 0.8943, 0.8653, 0.36], ["O", 0.6459, 0.987, 0.1337], ["O", 0.6457, 0.1721, 0.7977], ["Ge", 0.4175, 0.9356, 0.668], ["O", 0.3222, 0.6533, 0.8975], ["O", 0.711, 0.2832, 0.1864], ["O", 0.5549, 0.406, 0.8523], ["Ge", 0.9627, 0.2196, 0.4253], ["Ge", 0.0803, 0.8856, 0.1745], ["O", 0.5732, 0.2232, 0.5962], ["Ge", 0.3136, 0.9311, 0.1642], ["Ge", 0.9835, 0.6387, 0.8091], ["Ge", 0.7668, 0.1949, 0.8956], ["O", 0.728, 0.3264, 0.6921], ["O", 0.8453, 0.7972, 0.1324], ["O", 0.8891, 0.6555, 0.7042], ["O", 0.1713, 0.4785, 0.3735], ["Ge", 0.7021, 0.4803, 0.469], ["O", 0.3255, 0.7895, 0.1256], ["O", 0.9984, 0.0374, 0.6413], ["Si", 0.3361, 0.5665, 0.0004], ["O", 0.9353, 0.2465, 0.5732], ["O", 0.2888, 0.6447, 0.3169], ["O", 0.7508, 0.3338, 0.9238], ["O", 0.0355, 0.0972, 0.4104], ["Ge", 0.4241, 0.4233, 0.8056], ["O", 0.1141, 0.7564, 0.2231], ["O", 0.2938, 0.1518, 0.6294], ["O", 0.1385, 0.3025, 0.75], ["O", 0.6591, 0.8127, 0.0039], ["Si", 0.4555, 0.4449, 0.1642], ["O", 0.2839, 0.9641, 0.0139], ["O", 0.3796, 0.3031, 0.75], ["Si", 0.7515, 0.2835, 0.3167], ["O", 0.8588, 0.7275, 0.3614], ["O", 0.7779, 0.95, 0.3771], ["O", 0.659, 0.7901, 0.2707], ["O", 0.7295, 0.1121, 0.999], ["O", 0.1759, 0.9782, 0.1998], ["O", 0.2348, 0.5916, 0.0896]]}, "run_times": ["r²SCAN and HSE06 on the channel in our DFT code, 2 runs (3 to 12 atoms): 22 to 28 s each on 16 vCPUs (AMD EPYC, Intel Xeon).", "melt, quench and vibrations of the glass with PET-MAD, 6 runs (111 atoms): 1,515 to 1,641 s each on 4 vCPUs (AMD EPYC).", "r²SCAN relaxation of the glass in our DFT code, 6 runs (111 atoms): 100 to 684 s each on 16 vCPUs (AMD EPYC).", "levels of the glass in our DFT code, once with HSE06 and twice with dielectric-dependent PBE0, 6 runs (111 atoms): 326 to 715 s each on 16 vCPUs (AMD EPYC, Intel Xeon).", "melt and quench of the film with PET-MAD, 16 runs (141 atoms): 900 to 4,262 s each on 4 vCPUs (AMD EPYC, Intel Xeon).", "relaxation of the sheet on the film with PET-MAD and D3, 16 runs (177 atoms): 357 to 1,102 s each on 4 vCPUs (AMD EPYC, Intel Xeon).", "r²SCAN+rVV10 relaxation of the stack in our DFT code, 16 runs (177 atoms): 71 to 198 s each on 16 vCPUs (AMD EPYC, Intel Xeon)."]}